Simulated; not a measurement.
{"film": "amorphous In–Ga oxide (In:Ga = 1:2)", "defect": "one H in an oxygen vacancy", "method": "Plane-wave PAW DFT in VASP 6.6.1, with the potentials In_d, Ga_d_GW, Zn, O and H, at 450 eV, in a periodic amorphous cell of about 72 metal atoms, made self-consistent at the one k-point (¼, ¼, ¼). Each run begins with a rough one in PBEsol, which in a charged cell gives a BRMIX warning, as it starts from neutral atoms. Every run is a single point at a structure that r²SCAN relaxed in our DFT code, in a cell that a learned potential had quenched. A defect's structure is a minimum from a search about one site. It needn't be the lowest there, nor its charge the stable one. The cell has one defect for about 100 O, and a uniform background cancels any charge. Its O are matched to the perfect film's by the least movement, which also names any vacant site, and a distance from the defect is from the nearest of that site and its H. r²SCAN and LAK are meta-GGAs, and HSE06 is a screened hybrid. A shift is a core electron's binding energy, as XPS sees it, less its element's mean in the perfect cell. An initial-state shift has no hole, and is that of the depth of r²SCAN's 1s level, for the metals too. A shift with the hole comes from the cost in total energy of taking an electron from one atom's O 1s, In 3d, Ga 2p or Zn 2p shell and out of the cell, while the valence electrons relax, without spin, and the atoms and the other core electrons are held. That cost less the 1s level's depth is set against its mean over eight O, or two atoms of that metal, drawn at random from the perfect cell, and the difference is added to the initial-state shift. A defect's cell is aligned with the perfect one on the levels of the half of the atoms that lie furthest from the defect. The atoms described are any hydroxyl's O, the nearest metal to any H on metal and, where electrons are trapped, the nearby metal or pair of metals whose spheres gain most s electrons in r²SCAN. Beside an H, those must also match the metals that hold the electrons in our DFT code. If that leaves no O or no metal, the most changed one is added, which is that within 4 Å whose 1s level the defect moves most, up or down. In, Ga and Zn count as bonded to O within 2.65, 2.35 and 2.5 Å, and to H within 2.45, 2.2 and 2.25, and H to O within 1.3.", "film's_making": "The film is modelled by 8 cubic, periodic and stoichiometric cells of 180 atoms, with no surface and no hydrogen of their own. A learned potential cooled each from a melt, at 10 K/ps from 1,900 to 700 K, at no pressure. r²SCAN relaxed the cells to zero pressure, though a cube keeps a shear stress of about 1 GPa, and aged them: it put a vacancy (neutral, and +2) or a proton at each O, or a hydride beside each metal atom, relaxed, undid that and relaxed again, and kept any form that was over 0.04 eV lower with no O–O or metal–metal bond. A wider search can still find lower ones. A sputtered or ALD film isn't made so, and its structure may differ.", "known_errors": "An initial-state shift can have the wrong sign beside a defect: in our first 450 or so defects, r²SCAN's hole added 0.4 to 1.0 eV at a hydroxyl, and took 0.3 to 1.0 eV from a metal with trapped electrons, 0.2 ± 0.1 from a hydride's metal and 0.1 ± 0.2 from an O beside a vacancy. Beside a charged defect that was alone, with no free carriers, the shifts would be roughly 0.2 eV higher for each positive charge and lower for each negative one, which can be 100% of them, and that isn't added. The few drawn atoms leave the zero of the shifts with a hole unsure by about 0.04 eV, or 8% of a shift of 0.5 eV. In five defects' cells, a cutoff of 600 eV or four k-points moved r²SCAN's shifts by at most 0.01 eV, or 2% of their mean size. Between gases, such shifts were within about 5% of those of PySCF with all electrons, though each metal had only two or three gases. No larger cell was tried, and no second code has repeated a film.", "lab_check": "Against hydroxyls' measured O 1s shifts in eight crystalline hydroxides and oxyhydroxides, r²SCAN's were 14% (0.16 eV) off on average, mostly too small, which passes our bar of 25%. LAK's and HSE06's were 12% off. In amorphous InGaZnO₄, ZnGa₂O₄ and ZnAl₂O₄, seven separations of O 1s from a metal's line, less the same in that metal's own oxide, were 92% (0.23 eV) off in r²SCAN, which misses that bar, though the sources themselves scatter by 0.1 to 0.3 eV. The shifts of metal–metal bonds in GaSe and InSe had the right sign and were 33% too small, but are too few for a test. No shift at a vacancy or a hydride was checked.", "series": "XPS shifts: single H atoms in oxygen vacancies in amorphous In–Ga oxide (In:Ga = 1:2)", "cell": {"name": "cell 5, site 80", "atoms_with_no_defect": "In24 Ga48 O108", "side_Å": 13.04, "film's_density_g/cm³": 5.82}, "charge": "+1", "hydrogen_is": "H on metal", "metals_about_the_vacant_site_in_the_perfect_film": "In3Ga", "atoms_within_4_Å_of_the_defect_or_described_below,_by_their_numbers_in_this_cell,_xyz_in_Å": "the vacant site: -0.23 0.16 -0.02; H 179: 0.00 0.00 0.00; Ga 41: 1.04 0.05 1.35; In 20: 0.89 0.50 -1.77; O 136: -2.32 0.40 -0.45; In 9: -1.62 -1.58 -0.59; O 147: 2.40 0.02 -0.13; O 152: -0.50 0.92 2.27; In 17: -2.00 1.92 0.95; O 167: 0.00 -1.81 -1.99; O 134: 1.47 -1.66 1.88; O 156: 1.57 2.44 -0.99; O 81: -0.82 1.18 -2.86; O 122: -0.78 -3.11 0.54; O 83: -0.31 3.26 1.06; O 158: 2.06 1.48 2.21; In 16: -2.83 0.66 -2.48; Ga 70: 0.70 2.76 2.53; In 2: 3.36 -1.79 0.34; O 90: -3.34 -1.99 0.59; Ga 61: 0.58 3.90 -0.49; O 159: -2.63 -1.52 -2.57; Ga 39: 0.46 -3.36 1.96; Ga 31: 1.36 -3.19 -1.82; In 19: 3.47 1.90 -0.28", "atoms": [{"line": "O 1s of atom 167", "is": "the most changed O within 4 Å", "neighbours_(and_how_many_O_each_metal_has)": "Ga at 1.95 Å (5 O), Ga at 1.99 Å (5 O), In at 2.15 Å (5 O), In at 2.49 Å (5 O)", "from_the_defect_Å": 2.69, "in_the_perfect_film": "Ga at 1.91 Å (5 O), Ga at 1.94 Å (5 O), In at 2.15 Å (6 O)", "moved_from_there_Å": 0.13, "initial-state_shift_in_r²SCAN_eV": 0.48, "of_which_the_change_from_the_perfect_film_eV": 0.39, "shift_with_the_hole_eV": {"r²SCAN": 0.29, "LAK": 0.29, "HSE06": 0.28}}, {"line": "Ga 2p of atom 41", "is": "the nearest metal to an H on metal", "neighbours": "O at 1.84, 1.95, 1.99 and 2.02 Å; H at 1.71 Å; nearest metal Ga at 2.97 Å", "from_the_defect_Å": 1.71, "in_the_perfect_film": "O at 1.85, 1.87, 1.96, 2.02 and 2.06 Å; nearest metal Ga at 2.94 Å", "moved_from_there_Å": 0.03, "initial-state_shift_in_r²SCAN_eV": 0.64, "of_which_the_change_from_the_perfect_film_eV": 0.34, "shift_with_the_hole_eV": {"r²SCAN": 0.43, "LAK": 0.46, "HSE06": 0.45}}], "other_atoms_within_4_Å": {"columns": "the atom (and its neighbours), its distance from the defect in Å, its initial-state shift in r²SCAN, and the change in that from the perfect film, in eV", "rows": ["In 20 (5 O and 1 H, was 5 O) 2.04 0.48 0.42", "O 136 (In3, was In3Ga) 2.15 -0.21 0.07", "In 9 (5 O and 1 H, was 6 O) 2.31 0.17 0.17", "O 147 (In3Ga) 2.41 0.30 0.18", "O 152 (In2Ga2) 2.43 0.64 0.27", "In 17 (5 O, was 6 O) 2.68 0.08 -0.18", "O 134 (InGa3) 2.91 0.10 0.04", "O 156 (In2Ga) 3.06 0.00 0.12", "O 81 (In3) 3.08 0.01 0.05", "O 122 (InGa2) 3.25 -0.07 0.10", "O 83 (InGa2) 3.28 0.17 0.19", "O 158 (Ga3) 3.36 0.92 0.11", "In 16 (5 O) 3.62 0.09 0.02", "Ga 70 (5 O) 3.76 0.27 0.16", "In 2 (5 O) 3.82 0.16 0.03", "O 90 (InGa3) 3.84 0.20 0.09", "Ga 61 (4 O) 3.85 0.02 0.11", "O 159 (In2Ga2) 3.88 0.54 0.06", "Ga 39 (5 O) 3.92 -0.18 0.02", "Ga 31 (5 O) 3.92 0.20 0.09", "In 19 (5 O) 3.96 0.27 0.12"]}, "initial-state_shifts_in_r²SCAN_of_the_cell's_107_O": {"mean_change_from_the_perfect_film_of_the_12_within_4_Å_eV": 0.14, "greatest_eV": {"here": 0.92, "at_the_same_sites_in_the_perfect_film": 0.82}, "number_over_+0.8_eV": {"here": 2, "at_the_same_sites_in_the_perfect_film": 2}}, "rough_addition_to_the_shifts_beside_the_defect_if_it_were_alone,_with_no_background_or_free_carriers,_as_a_point_charge_in_the_film's_calculated_static_permittivity_eV": 0.2, "mean_seconds_for_one_hole_on_16_vCPUs,_with_the_last_two_starting_from_r²SCAN's_orbitals": {"the start in PBEsol": 246, "r²SCAN": 388, "LAK": 474, "HSE06": 2438}, "run_times": ["r²SCAN ground state, with core levels and field gradients, in VASP, 2 runs (180 atoms): 654 to 662 s each on 16 vCPUs (Intel Xeon).", "single points with a core hole in r²SCAN, then LAK, then HSE06, in VASP, 2 runs (180 atoms): 2,978 to 4,116 s each on 16 vCPUs (AMD EPYC, Intel Xeon).", "LAK ground state, with core levels and field gradients, in VASP (180 atoms): 928 s on 16 vCPUs (AMD EPYC).", "HSE06 ground state, with core levels and field gradients, in VASP (180 atoms): 6,657 s on 16 vCPUs (AMD EPYC)."]}